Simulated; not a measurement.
{"series": "Al0.75Sc0.25N with 6 X on cation sites and 2 anion vacancies, in a cell of 48 formula units, stress-free", "what_changes": "the element X", "about": "These values are gathered from the members' own records, and the series may have further members that aren't given here. A pair of members is compared in the methods that have both. The methods disagree on it if two put it in opposite orders, each by more than any stated margin, and it's otherwise too close to tell if one is within that margin. Signs are counted likewise. A percentage is null where the mean size is within the margin. Agreement between methods doesn't show that they're right.", "quantities": [{"quantity": "the rock salt phase's energy over the wurtzite phase's, in meV per formula unit", "methods_and_checks": ["DFT, from structures that the learned potential PET-MAD proposed. Each semilocal functional has its own relaxations, and any other method is a single point on those of r²SCAN+rVV10. Rock salt's cations are always quasi-random. The nearest checks against measurements follow, for r²SCAN+rVV10. The dopant's share past which rock salt is lower than wurtzite, against where it first appears in films: 33% off on 4 values (mark 25%). This missed our marks. It's 49% against 35 to 40% in AlScN, 37% against 58% in ZnMgO, and 19% against 30% in AlCrN."], "members": [{"member": "Mg", "r²SCAN+rVV10": 47.2, "r²SCAN": 89.5, "PBEsol": -17.2, "LDA": -41.6, "HSE06": 58.4}, {"member": "Ca", "note": "The wurtzite phase isn't kept in r²SCAN, PBEsol and LDA.", "r²SCAN+rVV10": 113.3, "HSE06": 127.1}, {"member": "Zn", "r²SCAN+rVV10": 109.2, "r²SCAN": 154.1, "PBEsol": 44.9, "LDA": 24.2, "HSE06": 125.0}, {"member": "Be", "note": "The wurtzite phase isn't kept in r²SCAN.", "r²SCAN+rVV10": 123.8, "PBEsol": 55.2, "LDA": 35.8, "HSE06": 129.6}], "agreement": {"margin": 2.0, "all methods": {"on_each_member's_sign": {"agree": 3, "disagree": 1}, "on_each_pair's_order": {"agree": 6, "disagree": 0}}, "HSE06 against r²SCAN+rVV10": {"on_each_member's_sign": {"agree": 4, "disagree": 0}, "on_each_pair's_order": {"agree": 6, "disagree": 0}, "mean_difference": 11.6, "mean_absolute_difference_as_percent_of_the_mean_size": 11.8, "mean_absolute_difference_in_changes_between_members_as_percent_of_their_mean_size": 13.9}, "PBEsol against r²SCAN+rVV10": {"on_each_member's_sign": {"agree": 2, "disagree": 1}, "on_each_pair's_order": {"agree": 3, "disagree": 0}, "mean_difference": -65.8, "mean_absolute_difference_as_percent_of_the_mean_size": 70.4, "mean_absolute_difference_in_changes_between_members_as_percent_of_their_mean_size": 5.6}, "LDA against r²SCAN+rVV10": {"on_each_member's_sign": {"agree": 2, "disagree": 1}, "on_each_pair's_order": {"agree": 3, "disagree": 0}, "mean_difference": -87.3, "mean_absolute_difference_as_percent_of_the_mean_size": 93.4, "mean_absolute_difference_in_changes_between_members_as_percent_of_their_mean_size": 5.0}, "r²SCAN against r²SCAN+rVV10": {"on_each_member's_sign": {"agree": 2, "disagree": 0}, "on_each_pair's_order": {"agree": 1, "disagree": 0}, "mean_difference": 43.6, "mean_absolute_difference_as_percent_of_the_mean_size": 55.8, "mean_absolute_difference_in_changes_between_members_as_percent_of_their_mean_size": 4.2}}}, {"quantity": "the wurtzite phase's gap, in eV", "methods_and_checks": ["DFT, from structures that the learned potential PET-MAD proposed. Each semilocal functional has its own relaxations, and any other method is a single point on those of r²SCAN+rVV10. The gap counts a defect's level. The nearest checks against measurements follow. The HSE06 gap, against AlScN, AlBN, AlYN and ZnMgO films: 12% off on 13 values (mark 10%); the changes are 39% off; 7 of 8 go the right way. This missed our marks."], "members": [{"member": "Mg", "r²SCAN+rVV10": 1.7, "r²SCAN": 1.78, "PBEsol": 1.35, "LDA": 1.37, "HSE06": 2.37}, {"member": "Ca", "note": "The wurtzite phase isn't kept in r²SCAN, PBEsol and LDA.", "r²SCAN+rVV10": 1.54, "HSE06": 2.23}, {"member": "Zn", "r²SCAN+rVV10": 1.52, "r²SCAN": 1.6, "PBEsol": 1.26, "LDA": 1.25, "HSE06": 2.21}, {"member": "Be", "note": "The wurtzite phase isn't kept in r²SCAN.", "r²SCAN+rVV10": 2.49, "PBEsol": 2.18, "LDA": 2.16, "HSE06": 3.33}], "agreement": {"margin": 0.03, "all methods": {"on_each_member's_sign": {"agree": 4, "disagree": 0}, "on_each_pair's_order": {"agree": 5, "disagree": 0, "too_close_to_tell": 1}}, "HSE06 against r²SCAN+rVV10": {"on_each_member's_sign": {"agree": 4, "disagree": 0}, "on_each_pair's_order": {"agree": 5, "disagree": 0, "too_close_to_tell": 1}, "mean_difference": 0.722, "mean_absolute_difference_as_percent_of_the_mean_size": 39.9, "mean_absolute_difference_in_changes_between_members_as_percent_of_their_mean_size": 16.6}, "PBEsol against r²SCAN+rVV10": {"on_each_member's_sign": {"agree": 3, "disagree": 0}, "on_each_pair's_order": {"agree": 3, "disagree": 0}, "mean_difference": -0.307, "mean_absolute_difference_as_percent_of_the_mean_size": 16.1, "mean_absolute_difference_in_changes_between_members_as_percent_of_their_mean_size": 9.3}, "LDA against r²SCAN+rVV10": {"on_each_member's_sign": {"agree": 3, "disagree": 0}, "on_each_pair's_order": {"agree": 3, "disagree": 0}, "mean_difference": -0.31, "mean_absolute_difference_as_percent_of_the_mean_size": 16.3, "mean_absolute_difference_in_changes_between_members_as_percent_of_their_mean_size": 6.2}, "r²SCAN against r²SCAN+rVV10": {"on_each_member's_sign": {"agree": 2, "disagree": 0}, "on_each_pair's_order": {"agree": 1, "disagree": 0}, "mean_difference": 0.08, "mean_absolute_difference_as_percent_of_the_mean_size": 5.0, "mean_absolute_difference_in_changes_between_members_as_percent_of_their_mean_size": 0.0}}}, {"quantity": "the barrier to uniform reversal by the layered hexagonal structure, in meV per formula unit", "methods_and_checks": ["DFT, from structures that the learned potential PET-MAD proposed. Each semilocal functional has its own relaxations, and any other method is a single point on those of r²SCAN+rVV10. A barrier is its top over the starting state, so it leaves out the larger climb from any lower structure on the way. Barriers have no measured values. The nearest checks against measurements follow, for r²SCAN+rVV10. The steepest slope of a uniform reversal's energy against its polarisation, in stress-free cells, against alloy films' coercive fields: 4.0 times as large on 9 values (mark 50%). This missed our marks. In clamped AlScN it's 6 times. Films switch by nuclei and moving walls. That slope's relative changes, against those of coercive fields: the changes are 39% off; 12 of 14 go the right way. This met our marks."], "members": [{"member": "Mg", "note": "Its own record lists a doubt. In LDA, the reversed state of the route by the layered hexagonal structure flattened into the non-polar layered structure.", "r²SCAN+rVV10": 62.0, "r²SCAN": 70.4, "PBEsol": 40.7, "HSE06": 63.9}, {"member": "Ca", "note": "The wurtzite phase isn't kept in r²SCAN, PBEsol and LDA. Its own record lists a doubt. On the route by the layered hexagonal structure, in r²SCAN+rVV10, an atom ends on another site than its own, as when it fills a vacancy. That hop is part of the route's energies and of the charge that it moves.", "r²SCAN+rVV10": 88.0, "HSE06": 87.8}, {"member": "Zn", "r²SCAN+rVV10": 80.4, "r²SCAN": 89.7, "PBEsol": 55.7, "LDA": 50.6, "HSE06": 82.9}, {"member": "Be", "note": "No value, as the reversed state had 3 of its 24 columns turn back."}], "agreement": {"margin": 2.0, "all methods": {"on_each_member's_sign": {"agree": 3, "disagree": 0}, "on_each_pair's_order": {"agree": 3, "disagree": 0}}, "HSE06 against r²SCAN+rVV10": {"on_each_member's_sign": {"agree": 3, "disagree": 0}, "on_each_pair's_order": {"agree": 3, "disagree": 0}, "mean_difference": 1.4, "mean_absolute_difference_as_percent_of_the_mean_size": 2.0, "mean_absolute_difference_in_changes_between_members_as_percent_of_their_mean_size": 10.4}, "r²SCAN against r²SCAN+rVV10": {"on_each_member's_sign": {"agree": 2, "disagree": 0}, "on_each_pair's_order": {"agree": 1, "disagree": 0}, "mean_difference": 8.85, "mean_absolute_difference_as_percent_of_the_mean_size": 12.4, "mean_absolute_difference_in_changes_between_members_as_percent_of_their_mean_size": 4.9}, "PBEsol against r²SCAN+rVV10": {"on_each_member's_sign": {"agree": 2, "disagree": 0}, "on_each_pair's_order": {"agree": 1, "disagree": 0}, "mean_difference": -23.0, "mean_absolute_difference_as_percent_of_the_mean_size": 32.3, "mean_absolute_difference_in_changes_between_members_as_percent_of_their_mean_size": 18.5}}}, {"quantity": "the barrier on the lowest free path found, in meV per formula unit", "methods_and_checks": ["DFT, from structures that the learned potential PET-MAD proposed. Each semilocal functional has its own relaxations, and any other method is a single point on those of r²SCAN+rVV10. A barrier is its top over the starting state, so it leaves out the larger climb from any lower structure on the way. On a free path the rows of atoms needn't reverse in step, so its barrier depends on the cell's size. The main method is r²SCAN+rVV10. The other methods have only the saddle that is highest in the main one. Barriers have no measured values. The nearest checks against measurements follow, for r²SCAN+rVV10. The steepest slope of a uniform reversal's energy against its polarisation, in stress-free cells, against alloy films' coercive fields: 4.0 times as large on 9 values (mark 50%). This missed our marks. In clamped AlScN it's 6 times. Films switch by nuclei and moving walls. That slope's relative changes, against those of coercive fields: the changes are 39% off; 12 of 14 go the right way. This met our marks."], "members": [{"member": "Mg", "r²SCAN+rVV10": 34.0, "r²SCAN": 43.1, "PBEsol": 16.9, "LDA": 10.8, "HSE06": 36.7}, {"member": "Ca", "note": "The wurtzite phase isn't kept in r²SCAN, PBEsol and LDA. The free path began as the route by the layered hexagonal structure. Its own record lists a doubt. On the route by the layered hexagonal structure, in r²SCAN+rVV10, an atom ends on another site than its own, as when it fills a vacancy. That hop is part of the route's energies and of the charge that it moves.", "r²SCAN+rVV10": 59.2, "HSE06": 58.5}, {"member": "Zn", "r²SCAN+rVV10": 55.0, "r²SCAN": 53.5, "PBEsol": 51.2, "LDA": 52.1, "HSE06": 52.8}, {"member": "Be", "note": "No value, for a reason that its own record gives."}], "agreement": {"margin": 2.0, "all methods": {"on_each_member's_sign": {"agree": 3, "disagree": 0}, "on_each_pair's_order": {"agree": 3, "disagree": 0}}, "HSE06 against r²SCAN+rVV10": {"on_each_member's_sign": {"agree": 3, "disagree": 0}, "on_each_pair's_order": {"agree": 3, "disagree": 0}, "mean_difference": -0.0667, "mean_absolute_difference_as_percent_of_the_mean_size": 3.8, "mean_absolute_difference_in_changes_between_members_as_percent_of_their_mean_size": 19.4}, "r²SCAN against r²SCAN+rVV10": {"on_each_member's_sign": {"agree": 2, "disagree": 0}, "on_each_pair's_order": {"agree": 1, "disagree": 0}, "mean_difference": 3.8, "mean_absolute_difference_as_percent_of_the_mean_size": 11.9, "mean_absolute_difference_in_changes_between_members_as_percent_of_their_mean_size": 50.5}, "PBEsol against r²SCAN+rVV10": {"on_each_member's_sign": {"agree": 2, "disagree": 0}, "on_each_pair's_order": {"agree": 1, "disagree": 0}, "mean_difference": -10.4, "mean_absolute_difference_as_percent_of_the_mean_size": 23.5, "mean_absolute_difference_in_changes_between_members_as_percent_of_their_mean_size": 63.3}, "LDA against r²SCAN+rVV10": {"on_each_member's_sign": {"agree": 2, "disagree": 0}, "on_each_pair's_order": {"agree": 1, "disagree": 0}, "mean_difference": -13.0, "mean_absolute_difference_as_percent_of_the_mean_size": 29.3, "mean_absolute_difference_in_changes_between_members_as_percent_of_their_mean_size": 96.7}}}, {"quantity": "the polarisation that reverses by the layered hexagonal structure, in μC/cm²", "methods_and_checks": ["DFT, from structures that the learned potential PET-MAD proposed. Each semilocal functional has its own relaxations, and any other method is a single point on those of r²SCAN+rVV10. The nearest checks against measurements follow, for r²SCAN+rVV10. The polarisation, against the remanent one of AlScN, AlBN, AlYN, AlGdN, GaScN and ZnMgO films: 7% off on 15 values (mark 10%); the changes are 37% off; 6 of 6 go the right way. This met our marks."], "members": [{"member": "Mg", "note": "Its own record lists a doubt. In LDA, the reversed state of the route by the layered hexagonal structure flattened into the non-polar layered structure.", "r²SCAN+rVV10": 99.2, "r²SCAN": 100.6, "PBEsol": 96.4}, {"member": "Ca", "note": "The wurtzite phase isn't kept in r²SCAN, PBEsol and LDA. Its own record lists a doubt. On the route by the layered hexagonal structure, in r²SCAN+rVV10, an atom ends on another site than its own, as when it fills a vacancy. That hop is part of the route's energies and of the charge that it moves.", "r²SCAN+rVV10": 86.3}, {"member": "Zn", "r²SCAN+rVV10": 101.5, "r²SCAN": 102.3, "PBEsol": 100.4, "LDA": 100.8}, {"member": "Be", "note": "No value, as the reversed state had 3 of its 24 columns turn back."}], "agreement": {"margin": 0.3, "all methods": {"on_each_member's_sign": {"agree": 2, "disagree": 0}, "on_each_pair's_order": {"agree": 1, "disagree": 0}}, "r²SCAN against r²SCAN+rVV10": {"on_each_member's_sign": {"agree": 2, "disagree": 0}, "on_each_pair's_order": {"agree": 1, "disagree": 0}, "mean_difference": 1.1, "mean_absolute_difference_as_percent_of_the_mean_size": 1.1, "mean_absolute_difference_in_changes_between_members_as_percent_of_their_mean_size": 26.1}, "PBEsol against r²SCAN+rVV10": {"on_each_member's_sign": {"agree": 2, "disagree": 0}, "on_each_pair's_order": {"agree": 1, "disagree": 0}, "mean_difference": -1.95, "mean_absolute_difference_as_percent_of_the_mean_size": 1.9, "mean_absolute_difference_in_changes_between_members_as_percent_of_their_mean_size": 73.9}}}]}